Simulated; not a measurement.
{"formula": "K2PbSnCl6", "space_group": "R3", "property": "spin–orbit splittings at the band edges", "method": {"name": "r²SCAN with spin–orbit coupling", "program": "dft", "known_error": "In our tests on 11 semiconductors with no atom heavier than tellurium, r²SCAN's split-off energies were typically 5% under the measured ones (in Carrier and Wei, arXiv:cond-mat/0403409), while its gaps are usually too narrow, and its spin splittings have had only one test against measurement (Sakano et al., arXiv:1205.3005)."}, "notes": ["The bands, and so the gap, were made self-consistent with spin–orbit coupling, with no atom moved.", "Coordinates of k are in the reciprocal axes of the conventional cell.", "The remaining notes are on the crystal's structure and ground state.", "Without spin–orbit coupling, the gap in r²SCAN+rVV10 of a halide of Tl or Pb is typically about 10% too narrow.", "With spin–orbit coupling a gap in r²SCAN+rVV10 is usually too narrow, so it needn't be nearer the real one than the gap without."], "structure": {"cell": {"a": 7.818, "c": 17.817}, "sites": [["K", "3a", 0, 0, 0], ["K", "3a", 0, 0, 0.5006], ["Pb", "3a", 0, 0, 0.2287], ["Sn", "3a", 0, 0, 0.7281], ["Cl", "9b", 0.0708, 0.3768, 0.7987], ["Cl", "9b", 0.08, 0.7002, 0.3024]], "relaxed_in": "r²SCAN+rVV10", "starting_structure": "a calculated one from the Alexandria database"}, "values": {"r²SCAN_gap_without_the_coupling_eV": 3.35, "r²SCAN_gap_with_the_coupling_eV": 2.57, "valence_top_at": "near k = (0.02, 0.02, 0)", "conduction_bottom_at": "near k = (0.13, 0, 0)", "valence_spin_splitting_meV": 21, "valence_spin_splitting_coefficient_α_eV_Å": 0.31, "conduction_spin_splitting_meV": 250, "conduction_spin_splitting_coefficient_α_eV_Å": 1.2}, "ground_state": {"method": "r²SCAN+rVV10", "program": "dft", "energy_above_hull_meV_per_atom": 45, "magnetic_order": "none"}, "notes_on_the_results": {"notes": ["Without the coupling, neither edge is a threefold level that lies clear of the other bands, so no split-off energy is given.", "Spins at the valence edge: the band's two branches lie 21 meV apart. The edge lies 0.034 Å⁻¹ from Γ, where time reversal makes them meet, and 4.2 meV higher than the band there. Near Γ they part by 2αk, with a linear coefficient α of 0.31 eV Å across [0 0 1] and next to nothing along it. The spins circle round the point at right angles to k, in Rashba's pattern. Their component along any one axis makes up at most 50% of their squared length, with each direction of k weighted by its splitting squared. Rashba's pattern makes up 91% of the spins' squared length, with the same weights.", "Spins at the conduction edge: the band's two branches lie 255 meV apart. The edge lies 0.116 Å⁻¹ from Γ, where time reversal makes them meet, and 67 meV lower than the band there. Near Γ they part by 2αk, with a linear coefficient α of 1.24 eV Å across [0 0 1] and next to nothing along it. The spins mix Rashba's pattern with a radial one. Their component along any one axis makes up at most 47% of their squared length, with each direction of k weighted by its splitting squared. Rashba's pattern makes up 67% of the spins' squared length, with the same weights."]}, "run_times": {"this_property": ["r²SCAN single point, 2 runs (10 atoms): 6 s (3×3×3 k-mesh) and 15 s (5×5×5 k-mesh) on 4 vCPUs (AMD EPYC).", "r²SCAN single point with band energies, 3 runs (10 atoms, 3×3×3 k-mesh): from 8 s (bands at 15 k-points) to 11 s (bands at 46 k-points) on 4 vCPUs (AMD EPYC), summing to 28 s.", "r²SCAN+SOC single point with band energies (10 atoms, 3×3×3 k-mesh, with a search for the band edges over many further k-points): 38 s on 16 vCPUs (Intel Xeon).", "Together these used 13 vCPU-minutes."]}}